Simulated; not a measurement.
{"formula": "Zn2MoO4(TeO3)", "space_group": "P2_1", "property": "infrared spectrum", "method": {"name": "r²SCAN, from the harmonic vibrations at Γ and the Born charges", "program": "dft", "known_error": "In our tests of r²SCAN on 200 measured infrared and Raman lines of 41 crystals, half of the frequencies were within 1.6% and nine in ten within 7%, soft ones worst, but no intensity was compared with a measurement."}, "notes": ["By symmetry, the optical modes are 32A + 31B, seen in both Raman and infrared spectra.", "Only a few kinds of bond are examined in naming a mode's motion, so it may also stretch others.", "The lines are at their harmonic, transverse frequencies. Stability away from Γ wasn't calculated. Intensities are areas, averaged over directions and for a mole of the formula as it's written. A relative one has the largest as 100. Brackets give the direction of the field that is absorbed. Only the main shares of the kinetic energy are given.", "The values leave out spin–orbit coupling.", "The remaining notes are on the crystal's structure and ground state.", "In a wide-gap oxide of Ti, V, Nb, Ta, Mo or W, the gap in r²SCAN is typically 0 to 15% below the measured edge of absorption, by our tests."], "caution": "Some of these results are doubtful; see the notes after them.", "values": {"infrared_active_lines": 63, "strongest_line_cm-1": 674, "its_intensity_km_per_mol": 1297, "total_intensity_km_per_mol": 7471, "highest_polar_longitudinal_frequency_cm-1": 942, "lines": [{"frequency_cm-1": 64, "symmetry": "B (⊥ b)", "relative_intensity": 0, "raman_active": true, "kinetic_energy": "O 33%, Mo 29%, Te 26%"}, {"frequency_cm-1": 77, "symmetry": "A (∥ b)", "relative_intensity": 0, "raman_active": true, "kinetic_energy": "Zn 38%, Mo 23%, O 21%"}, {"frequency_cm-1": 79, "symmetry": "A (∥ b)", "relative_intensity": 2, "raman_active": true, "kinetic_energy": "O 33%, Mo 32%, Te 21%"}, {"frequency_cm-1": 82, "symmetry": "B (⊥ b)", "relative_intensity": 2, "raman_active": true, "kinetic_energy": "O 47%, Mo 38%"}, {"frequency_cm-1": 85, "symmetry": "A (∥ b)", "relative_intensity": 0, "raman_active": true, "kinetic_energy": "Te 51%, O 25%, Zn 16%"}, {"frequency_cm-1": 87, "symmetry": "A (∥ b)", "relative_intensity": 0, "raman_active": true, "kinetic_energy": "Zn 39%, Te 27%, O 22%"}, {"frequency_cm-1": 101, "symmetry": "A (∥ b)", "relative_intensity": 0, "raman_active": true, "kinetic_energy": "O 57%, Zn 28%"}, {"frequency_cm-1": 103, "symmetry": "B (⊥ b)", "relative_intensity": 0, "raman_active": true, "kinetic_energy": "Zn 38%, O 33%, Te 24%"}, {"frequency_cm-1": 107, "symmetry": "A (∥ b)", "relative_intensity": 0, "raman_active": true, "kinetic_energy": "O 49%, Te 19%, Zn 18%"}, {"frequency_cm-1": 107, "symmetry": "B (⊥ b)", "relative_intensity": 2, "raman_active": true, "kinetic_energy": "O 39%, Zn 27%, Te 21%"}, {"frequency_cm-1": 116, "symmetry": "B (⊥ b)", "relative_intensity": 2, "raman_active": true, "kinetic_energy": "Zn 35%, O 34%, Te 26%"}, {"frequency_cm-1": 132, "symmetry": "A (∥ b)", "relative_intensity": 0, "raman_active": true, "kinetic_energy": "O 40%, Zn 40%"}, {"frequency_cm-1": 132, "symmetry": "B (⊥ b)", "relative_intensity": 7, "raman_active": true, "kinetic_energy": "Zn 48%, O 34%"}, {"frequency_cm-1": 136, "symmetry": "B (⊥ b)", "relative_intensity": 5, "raman_active": true, "kinetic_energy": "O 50%, Zn 41%"}, {"frequency_cm-1": 145, "symmetry": "A (∥ b)", "relative_intensity": 0, "raman_active": true, "kinetic_energy": "O 70%, Zn 19%"}, {"frequency_cm-1": 154, "symmetry": "A (∥ b)", "relative_intensity": 2, "raman_active": true, "kinetic_energy": "Zn 48%, O 33%, Mo 17%"}, {"frequency_cm-1": 155, "symmetry": "B (⊥ b)", "relative_intensity": 3, "raman_active": true, "kinetic_energy": "O 42%, Zn 29%, Te 23%"}, {"frequency_cm-1": 164, "symmetry": "A (∥ b)", "relative_intensity": 0, "raman_active": true, "kinetic_energy": "O 53%, Zn 36%"}, {"frequency_cm-1": 166, "symmetry": "B (⊥ b)", "relative_intensity": 5, "raman_active": true, "kinetic_energy": "O 66%, Zn 23%"}, {"frequency_cm-1": 170, "symmetry": "A (∥ b)", "relative_intensity": 0, "raman_active": true, "kinetic_energy": "Zn 39%, Te 32%, O 24%"}, {"frequency_cm-1": 177, "symmetry": "B (⊥ b)", "relative_intensity": 2, "raman_active": true, "kinetic_energy": "Zn 62%, Te 18%, O 17%"}, {"frequency_cm-1": 182, "symmetry": "A (∥ b)", "relative_intensity": 0, "raman_active": true, "kinetic_energy": "O 59%, Zn 30%"}, {"frequency_cm-1": 196, "symmetry": "B (⊥ b)", "relative_intensity": 4, "raman_active": true, "kinetic_energy": "Zn 58%, O 28%"}, {"frequency_cm-1": 198, "symmetry": "A (∥ b)", "relative_intensity": 5, "raman_active": true, "kinetic_energy": "Zn 57%, O 31%"}, {"frequency_cm-1": 204, "symmetry": "B (⊥ b)", "relative_intensity": 3, "raman_active": true, "kinetic_energy": "Zn 53%, O 31%"}, {"frequency_cm-1": 207, "symmetry": "A (∥ b)", "relative_intensity": 6, "raman_active": true, "kinetic_energy": "Zn 56%, O 37%"}, {"frequency_cm-1": 232, "symmetry": "B (⊥ b)", "relative_intensity": 2, "raman_active": true, "kinetic_energy": "O 62%, Zn 22%"}, {"frequency_cm-1": 260, "symmetry": "B (⊥ b)", "relative_intensity": 7, "raman_active": true, "kinetic_energy": "O 77%"}, {"frequency_cm-1": 262, "symmetry": "A (∥ b)", "relative_intensity": 0, "raman_active": true, "kinetic_energy": "O 53%, Zn 27%"}, {"frequency_cm-1": 277, "symmetry": "A (∥ b)", "relative_intensity": 3, "raman_active": true, "kinetic_energy": "O 62%, Zn 23%"}, {"frequency_cm-1": 283, "symmetry": "B (⊥ b)", "relative_intensity": 3, "raman_active": true, "kinetic_energy": "O 82%"}, {"frequency_cm-1": 287, "symmetry": "B (⊥ b)", "relative_intensity": 7, "raman_active": true, "kinetic_energy": "O 71%, Zn 16%"}, {"frequency_cm-1": 290, "symmetry": "A (∥ b)", "relative_intensity": 0, "raman_active": true, "kinetic_energy": "O 86%"}, {"frequency_cm-1": 308, "symmetry": "B (⊥ b)", "relative_intensity": 1, "raman_active": true, "kinetic_energy": "O 71%, Zn 18%"}, {"frequency_cm-1": 310, "symmetry": "A (∥ b)", "relative_intensity": 0, "raman_active": true, "kinetic_energy": "O 84%"}, {"frequency_cm-1": 319, "symmetry": "B (⊥ b)", "relative_intensity": 0, "raman_active": true, "kinetic_energy": "O 85%"}, {"frequency_cm-1": 327, "symmetry": "A (∥ b)", "relative_intensity": 0, "raman_active": true, "kinetic_energy": "O 87%"}, {"frequency_cm-1": 333, "symmetry": "A (∥ b)", "relative_intensity": 0, "raman_active": true, "kinetic_energy": "O 86%"}, {"frequency_cm-1": 336, "symmetry": "B (⊥ b)", "relative_intensity": 5, "raman_active": true, "kinetic_energy": "O 88%"}, {"frequency_cm-1": 341, "symmetry": "A (∥ b)", "relative_intensity": 4, "raman_active": true, "kinetic_energy": "O 90%"}, {"frequency_cm-1": 351, "symmetry": "B (⊥ b)", "relative_intensity": 0, "raman_active": true, "kinetic_energy": "O 95%"}, {"frequency_cm-1": 387, "symmetry": "A (∥ b)", "relative_intensity": 14, "raman_active": true, "kinetic_energy": "O 89%"}, {"frequency_cm-1": 395, "symmetry": "A (∥ b)", "relative_intensity": 10, "raman_active": true, "kinetic_energy": "O 84%"}, {"frequency_cm-1": 399, "symmetry": "B (⊥ b)", "relative_intensity": 0, "raman_active": true, "kinetic_energy": "O 85%"}, {"frequency_cm-1": 423, "symmetry": "B (⊥ b)", "relative_intensity": 5, "raman_active": true, "kinetic_energy": "O 86%"}, {"frequency_cm-1": 476, "symmetry": "B (⊥ b)", "relative_intensity": 7, "raman_active": true, "kinetic_energy": "O 94%"}, {"frequency_cm-1": 489, "symmetry": "A (∥ b)", "relative_intensity": 3, "raman_active": true, "kinetic_energy": "O 91%"}, {"frequency_cm-1": 511, "symmetry": "A (∥ b)", "relative_intensity": 0, "raman_active": true, "kinetic_energy": "O 91%"}, {"frequency_cm-1": 518, "symmetry": "B (⊥ b)", "relative_intensity": 49, "raman_active": true, "kinetic_energy": "O 85%"}, {"frequency_cm-1": 662, "symmetry": "A (∥ b)", "relative_intensity": 19, "raman_active": true, "kinetic_energy": "O 92%"}, {"frequency_cm-1": 674, "symmetry": "B (⊥ b)", "relative_intensity": 100, "raman_active": true, "kinetic_energy": "O 90%"}, {"frequency_cm-1": 690, "symmetry": "A (∥ b)", "relative_intensity": 8, "raman_active": true, "kinetic_energy": "O 91%"}, {"frequency_cm-1": 714, "symmetry": "B (⊥ b)", "relative_intensity": 15, "raman_active": true, "kinetic_energy": "O 91%"}, {"frequency_cm-1": 734, "symmetry": "B (⊥ b)", "relative_intensity": 38, "raman_active": true, "kinetic_energy": "O 90%"}, {"frequency_cm-1": 753, "symmetry": "A (∥ b)", "relative_intensity": 2, "raman_active": true, "kinetic_energy": "O 89%"}, {"frequency_cm-1": 779, "symmetry": "A (∥ b)", "relative_intensity": 4, "raman_active": true, "kinetic_energy": "O 85%", "motion": "stretches Mo–O"}, {"frequency_cm-1": 802, "symmetry": "B (⊥ b)", "relative_intensity": 41, "raman_active": true, "kinetic_energy": "O 83%", "motion": "stretches Mo–O"}, {"frequency_cm-1": 810, "symmetry": "A (∥ b)", "relative_intensity": 84, "raman_active": true, "kinetic_energy": "O 80%, Mo 20%", "motion": "stretches Mo–O"}, {"frequency_cm-1": 854, "symmetry": "B (⊥ b)", "relative_intensity": 70, "raman_active": true, "kinetic_energy": "O 82%, Mo 17%", "motion": "stretches Mo–O"}, {"frequency_cm-1": 863, "symmetry": "A (∥ b)", "relative_intensity": 3, "raman_active": true, "kinetic_energy": "O 84%, Mo 16%", "motion": "stretches Mo–O"}, {"frequency_cm-1": 908, "symmetry": "B (⊥ b)", "relative_intensity": 3, "raman_active": true, "kinetic_energy": "O 82%, Mo 18%", "motion": "stretches Mo–O"}, {"frequency_cm-1": 927, "symmetry": "B (⊥ b)", "relative_intensity": 9, "raman_active": true, "kinetic_energy": "O 97%", "motion": "stretches Mo–O"}, {"frequency_cm-1": 934, "symmetry": "A (∥ b)", "relative_intensity": 0, "raman_active": true, "kinetic_energy": "O 99%", "motion": "stretches Mo–O"}]}, "structure": {"cell": {"a": 5.163, "b": 8.43, "c": 7.267, "beta": 99.53}, "sites": [["Zn", "2a", 0.0233, 0, 0.2616], ["Zn", "2a", 0.4476, 0.176, 0.9859], ["Mo", "2a", 0.4227, 0.67, 0.4832], ["Te", "2a", 0.0141, 0.8886, 0.8574], ["O", "2a", 0.1882, 0.346, 0.954], ["O", "2a", 0.2057, 0.6972, 0.8689], ["O", "2a", 0.2212, 0.5204, 0.5522], ["O", "2a", 0.2454, 0.8484, 0.4473], ["O", "2a", 0.2522, 0.9891, 0.0487], ["O", "2a", 0.2872, 0.1935, 0.3453], ["O", "2a", 0.4966, 0.1096, 0.7337]], "relaxed_in": "r²SCAN", "starting_structure": "a measured one from the Crystallography Open Database"}, "ground_state": {"method": "r²SCAN", "program": "dft", "energy_above_hull_meV_per_atom": 0, "magnetic_order": "none"}, "notes_on_the_results": {"notes": ["The second strongest line, at 810 cm⁻¹, is 84% as strong as the strongest, so a small error could make them change places.", "The Born charges, as means over directions and each element's atoms, are 2.51 for Zn, 4.35 for Mo, 3.45 for Te and −1.83 for O. A line's dipole needn't follow from the mean Born charges, since their principal values run from 1.96 to 2.96 for Zn, from 2.58 to 4.49 for Te and from −4.58 to −0.69 for O."]}, "run_times": {"this_property": ["r²SCAN DFPT Γ-point phonons, permittivity and Born charges with their ground state (22 atoms, 36 k-points, further k-points of its own for the field's response): 92 s on 16 vCPUs (AMD EPYC)."]}}